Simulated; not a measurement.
{"formula": "Ba2RhPdZn6", "space_group": "Fm-3m", "property": "plasma frequency and Fermi velocity", "method": {"name": "r²SCAN", "program": "The DFT code and BoltzTraP2 26.3.1", "known_error": "In our tests on 28 metals, its plasma frequencies missed the measured ones by 13% in the median and were mostly too high, most of all in the magnets Fe and FeSn, at 1.7 and 2.6 times the measured."}, "notes": ["BoltzTraP2 interpolated the bands from 560 irreducible k-points. The sums over the Fermi surface are at 300 K, without spin–orbit coupling. The plasma frequency is Drude's, unscreened. All electrons are taken to have one mean free path λ, which isn't calculated. Correlations that make electrons heavier are left out."], "values": {"plasma_frequency_eV": 3.51, "rms_fermi_velocity_1e5_m_per_s": 6.07, "resistivity_times_mean_free_path_1e-16_ohm_m2": 27.5}, "structure": {"cell": {"a": 9.751}, "sites": [["Ba", "8c", 0.25, 0.25, 0.25], ["Rh", "4a", 0, 0, 0], ["Pd", "4b", 0.5, 0.5, 0.5], ["Zn", "24e", 0.2482, 0, 0]], "relaxed_in": "r²SCAN", "starting_structure": "a calculated one from the Alexandria database"}, "ground_state": {"method": "r²SCAN", "program": "dft", "energy_above_hull_meV_per_atom": 38, "magnetic_order": "none"}, "notes_on_the_results": {"notes": ["On their own k-mesh, these sums have 0.30 states per eV and atom at the Fermi level."]}, "run_times": {"this_property": ["r²SCAN single point with band energies, 2 runs (10 atoms, 6×6×6 k-mesh): 11 s (bands at 20 k-points) and 11 s (bands at 45 k-points) on 4 vCPUs (AMD EPYC).", "r²SCAN single point with band energies, 7 runs (10 atoms, 6×6×6 k-mesh): from 11 s (bands at 104 k-points) to 46 s (bands at 320 k-points) on 16 vCPUs, summing to 2.6 min.", "BoltzTraP2, band interpolation and Boltzmann transport, 5 runs (10 atoms, 5 bands): from 4 s (20 irreducible k-points) to 11 s (560 irreducible k-points) on 4 vCPUs (AMD EPYC), summing to 34 s.", "Together these used 46 vCPU-minutes."]}}